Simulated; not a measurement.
{"formula": "Ba2CeNpS6", "space_group": "P2_1/c", "property": "refractive index and optical absorption", "method": {"name": "r²SCAN+rVV10 by independent particles, moved to HSE06's gap, without excitons, local fields, phonons or spin–orbit coupling", "program": "dft", "known_error": "We have no test on magnets, and in our tests on 54 other crystals with direct gaps over 1.2 eV, it missed the refractive index measured below the gap by 3% on average."}, "notes": ["Spin–orbit coupling, which is left out, splits a partly filled f shell, and may change the gap and this spectrum markedly.", "The onsets share the error of HSE06's gap. We have no test on such magnets, and in our tests on four magnetic dioxides of actinides HSE06 missed the measured gap by 0.3 eV on average.", "Coordinates of k are in the reciprocal axes of the conventional cell.", "The remaining notes are on the crystal's structure and ground state.", "r²SCAN leaves the 4f electron of trivalent Ce at the Fermi level, which can make an insulator a metal. A partly filled 4f shell has several states in r²SCAN, and a calculation can end in one that is up to 0.1 eV per atom above the lowest.", "A partly filled 5f shell has several states in r²SCAN, and a calculation can end in one that is up to 0.1 eV per atom above the lowest, with another gap and another ranking of the magnetic orders.", "The ground state's moments on neptunium are the spins alone, without the orbital moments that spin–orbit coupling brings. The real moments on neptunium, and their order, may be quite different, or they may vanish.", "r²SCAN puts the filled 5f levels of neptunium too high and the empty ones too low, so the real gap may be much wider than r²SCAN's.", "With spin–orbit coupling a gap in r²SCAN+rVV10 is usually too narrow, so it needn't be nearer the real one than the gap without.", "r²SCAN+rVV10 can choose the wrong magnetic order, or give one to a crystal that really has none."], "caution": "The crystal's structure or ground state is in some doubt; see the notes after the results.", "values": {"refractive_index_at_long_wavelengths": 2.47, "electronic_permittivity": 6.08, "refractive_index_at_589_nm": 2.82, "refractive_index_at_589_nm_by_polarisation": {"at 16° from a": 2.8, "at 51° from c": 2.83, "along b": 2.84}, "birefringence_at_long_wavelengths": 0.016, "birefringence_at_589_nm": 0.035, "abbe_number": null, "onset_of_direct_absorption_at_1_per_μm_eV": 2.23, "onset_above_band_gap_eV": 0.19, "onset_of_direct_absorption_at_10_per_μm_eV": 2.35, "direct_absorption_at_589_nm_per_μm": 0, "efficiency_of_an_ideal_solar_cell_0.5_μm_thick_by_direct_absorption_percent": 16.5}, "structure": {"cell": {"a": 7.21, "b": 7.482, "c": 12.627, "beta": 124.82}, "sites": [["Ba", "4e", 0.2669, 0.0618, 0.75], ["Ce", "2a", 0, 0, 0], ["Np", "2d", 0.5, 0, 0.5], ["S", "4e", 0.1632, 0.0214, 0.2515], ["S", "4e", 0.2483, 0.7003, 0.0465], ["S", "4e", 0.3481, 0.2035, 0.0464]], "relaxed_in": "r²SCAN+rVV10", "starting_structure": "a calculated one from the Alexandria database"}, "ground_state": {"method": "r²SCAN+rVV10", "program": "dft", "energy_above_hull_meV_per_atom": 8, "magnetic_order": "ferromagnetic", "kind_of_order_is_decided_in_this_method": false}, "notes_on_the_results": {"notes": ["Every transition is moved up by 1.33 eV, which makes the least direct gap 2.11 eV, as in HSE06. The band gap in HSE06 is 2.04 eV, and without phonons nothing is absorbed between the two.", "The transition across r²SCAN+rVV10's least direct gap, at the zone-boundary point k = (0.5, 0, −1), is forbidden or nearly so: its Kane energy 2|p|²/m is under 0.01 eV. The first transition at that point whose mean Kane energy is 1 eV or more lies 2.31 eV higher.", "The polarisations' onsets lie close together: their spread, from where one reaches 1 per μm to where all do, is 0.04 eV.", "Up to 9 eV, the mean ε₂, smoothed by 0.1 eV, has peaks of 3.2 at 2.5 eV, 4.5 at 3.2 eV, 5.9 at 5.7 eV and 5.8 at 6.8 eV.", "The mean index doesn't rise from 656 nm to 486, where it is 2.69 and 2.62, so it has no Abbe number.", "Sunlight (AM1.5G) offers 13.8 mA/cm² above the band gap of 2.04 eV, of which a film 500 nm thick on a mirror, with no reflection at its front, absorbs 10.4 by direct transitions. With only the radiative loss of a perfect absorber with that gap, a film's efficiency would be 16.5%. That is as uncertain as the absorption near the edge.", "The shift exceeds the gap that it corrects, so the strength of the absorption near the edge is uncertain. Where that absorption is strong, the index is uncertain too, even at long wavelengths. In a magnet one shift for all transitions is crude, and those within an ion's own shell, which colour many such crystals, are missing. With Np, spin–orbit coupling could lower the edge by anything from almost nothing to about 1.2 eV, and no value from this spectrum is corrected for that. If p, d or f levels of Np form a band edge, spin–orbit coupling mixes them, which can brighten a weak or forbidden transition, though not one that parity forbids. r²SCAN+rVV10 misplaces the f levels of Ce and Np, so the transitions from or to them are unreliable.", "The remaining notes are on the crystal's structure and ground state.", "The magnetic order is undecided, since the lowest states are too close to rank with confidence. The spins lie 7.2 Å or more apart and hardly couple, so they would be paramagnetic at all but the lowest temperatures.", "The gap depends on the order: in r²SCAN+rVV10 and on the same k-points, another state, with opposed spins and no net moment, has a gap that is 0.09 eV wider.", "Its Ce comes out tetravalent, with no moment, which is doubtful in a compound without N, O, F or Cl: in our tests Ce was trivalent in all 30 such compounds that had a gap and a measured structure, though most of their formulas ask for that. So the real crystal, if it exists, may have moments on Ce, and then a narrower gap or none, whatever the method's usual error."]}, "run_times": {"this_property": ["HSE06 single point with band energies, 2 runs (20 atoms, 18 k-points, bands at 7 k-points, spin-polarised): 7.8 to 9.6 min each on 32 vCPUs (Intel Xeon).", "PBEsol+U single point, 2 runs (20 atoms, 4 k-points, spin-polarised): 40 s to 5.2 min each on 4 vCPUs (Intel Xeon).", "PBEsol+U search for the lowest filling of the orbitals (20 atoms, 4 k-points, spin-polarised, light settings): 2.0 min on 4 vCPUs (Intel Xeon).", "r²SCAN+rVV10 single point with independent-particle optics (20 atoms, 80 k-points, 168 empty bands, k·p interpolation between the k-points, spin-polarised): 41 min on 32 vCPUs (Intel Xeon).", "r²SCAN+rVV10 single point with independent-particle optics (20 atoms, 80 k-points, 1 k-point for the optics, 99 empty bands, spin-polarised): 13 min on 16 vCPUs (Intel Xeon).", "Together these used 35 vCPU-hours."]}}